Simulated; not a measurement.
{"formula": "NiRhAuSn", "space_group": "F-43m", "property": "plasma frequency and Fermi velocity", "method": {"name": "r²SCAN", "program": "The DFT code and BoltzTraP2 26.3.1", "known_error": "In our tests on 28 metals, its plasma frequencies missed the measured ones by 13% in the median and were mostly too high, most of all in the magnets Fe and FeSn, at 1.7 and 2.6 times the measured."}, "notes": ["BoltzTraP2 interpolated the bands from 120 irreducible k-points. The sums over the Fermi surface are at 300 K, without spin–orbit coupling. The plasma frequency is Drude's, unscreened. All electrons are taken to have one mean free path λ, which isn't calculated. Correlations that make electrons heavier are left out."], "structure": {"cell": {"a": 6.265}, "sites": [["Ni", "4a", 0, 0, 0], ["Rh", "4b", 0.5, 0.5, 0.5], ["Au", "4c", 0.25, 0.25, 0.25], ["Sn", "4d", 0.75, 0.75, 0.75]], "relaxed_in": "r²SCAN", "starting_structure": "a calculated one from the Open Quantum Materials Database"}, "values": {"plasma_frequency_eV": 5.75, "rms_fermi_velocity_1e5_m_per_s": 5.49, "resistivity_times_mean_free_path_1e-16_ohm_m2": 8.84}, "ground_state": {"method": "r²SCAN", "program": "dft", "energy_above_hull_meV_per_atom": 126, "magnetic_order": "none"}, "notes_on_the_results": {"notes": ["On their own k-mesh, these sums have 0.65 states per eV and atom at the Fermi level."]}, "run_times": {"this_property": ["r²SCAN single point with band energies, 3 runs (4 atoms, 9×9×9 k-mesh): from 12 s (bands at 56 k-points) to 32 s (bands at 320 k-points) on 4 vCPUs (Intel Xeon), summing to 62 s.", "BoltzTraP2, band interpolation and Boltzmann transport, 2 runs (4 atoms, 3 bands): 8 s (56 irreducible k-points) and 8 s (120 irreducible k-points) on 4 vCPUs (AMD EPYC).", "Together these used 5.2 vCPU-minutes."]}}